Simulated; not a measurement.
{"series": "Capture at the levels of B_Al–Y_Al in wurtzite AlN", "what_changes": "the charge", "about": "These values are gathered from the members' own records, and the series may have further members that aren't given here. A pair of members is compared in the methods that have both. The methods disagree on it if two put it in opposite orders, each by more than any stated margin, and it's otherwise too close to tell if one is within that margin. Signs are counted likewise. A percentage is null where the mean size is within the margin. Agreement between methods doesn't show that they're right.", "quantities": [{"quantity": "the level above the valence band, in eV", "methods_and_checks": ["DFT, in supercells of 120 to 224 sites, with the screened hybrid HSE06, r²SCAN with 1/ε∞ of exact exchange (DD-r²SCAN), the middle-range hybrid HISS and plain r²SCAN. Each has its own band edges and its own curves, along the line between the two charges' minima. A small v is a vacancy. HSE06's levels passed their lab check, missing 55 measured ones, mostly in Si, Ge and GaN, by 0.13 eV on average (10% of the gap), while HISS's and r²SCAN's failed it. HSE06's differences within a host missed by 0.14 eV, nearly their own mean size, its only three in oxides were about 0.4 eV too shallow, and no gate oxide or silicon nitride was checked."], "members": [{"member": "(+1/0)", "HSE06": 0.89, "DD-r²SCAN": 1.46, "HISS": 1.4, "r²SCAN": 0.38}, {"member": "(0/-1)", "note": "Its own record has further notes.", "HSE06": 5.49, "DD-r²SCAN": 5.97, "HISS": 6.05, "r²SCAN": 4.85}], "agreement": {"margin": 0.03, "all methods": {"on_each_member's_sign": {"agree": 2, "disagree": 0}, "on_each_pair's_order": {"agree": 1, "disagree": 0}}, "DD-r²SCAN against HSE06": {"on_each_member's_sign": {"agree": 2, "disagree": 0}, "on_each_pair's_order": {"agree": 1, "disagree": 0}, "mean_difference": 0.525, "mean_absolute_difference_as_percent_of_the_mean_size": 16.5, "mean_absolute_difference_in_changes_between_members_as_percent_of_their_mean_size": 2.0}, "HISS against HSE06": {"on_each_member's_sign": {"agree": 2, "disagree": 0}, "on_each_pair's_order": {"agree": 1, "disagree": 0}, "mean_difference": 0.535, "mean_absolute_difference_as_percent_of_the_mean_size": 16.8, "mean_absolute_difference_in_changes_between_members_as_percent_of_their_mean_size": 1.1}, "r²SCAN against HSE06": {"on_each_member's_sign": {"agree": 2, "disagree": 0}, "on_each_pair's_order": {"agree": 1, "disagree": 0}, "mean_difference": -0.575, "mean_absolute_difference_as_percent_of_the_mean_size": 18.0, "mean_absolute_difference_in_changes_between_members_as_percent_of_their_mean_size": 2.8}}}, {"quantity": "the mean of the two charges' relaxation energies, in eV", "methods_and_checks": ["DFT, in supercells of 120 to 224 sites, with the screened hybrid HSE06, r²SCAN with 1/ε∞ of exact exchange (DD-r²SCAN), the middle-range hybrid HISS and plain r²SCAN. Each has its own band edges and its own curves, along the line between the two charges' minima. A small v is a vacancy. These missed their lab check: 20 in HSE06, mostly in GaN, were too large by 0.17 eV on average (53% of their mean), as an offset and not a factor, though changes within a host were good to 28%."], "members": [{"member": "(+1/0)", "HSE06": 0.91, "DD-r²SCAN": 0.97, "HISS": 1.02, "r²SCAN": 0.76}, {"member": "(0/-1)", "note": "Its own record has further notes.", "HSE06": 1.15, "DD-r²SCAN": 1.32, "HISS": 1.31, "r²SCAN": 1.17}], "agreement": {"margin": 0.03, "all methods": {"on_each_member's_sign": {"agree": 2, "disagree": 0}, "on_each_pair's_order": {"agree": 1, "disagree": 0}}, "DD-r²SCAN against HSE06": {"on_each_member's_sign": {"agree": 2, "disagree": 0}, "on_each_pair's_order": {"agree": 1, "disagree": 0}, "mean_difference": 0.115, "mean_absolute_difference_as_percent_of_the_mean_size": 11.2, "mean_absolute_difference_in_changes_between_members_as_percent_of_their_mean_size": 45.8}, "HISS against HSE06": {"on_each_member's_sign": {"agree": 2, "disagree": 0}, "on_each_pair's_order": {"agree": 1, "disagree": 0}, "mean_difference": 0.135, "mean_absolute_difference_as_percent_of_the_mean_size": 13.1, "mean_absolute_difference_in_changes_between_members_as_percent_of_their_mean_size": 20.8}, "r²SCAN against HSE06": {"on_each_member's_sign": {"agree": 2, "disagree": 0}, "on_each_pair's_order": {"agree": 1, "disagree": 0}, "mean_difference": -0.065, "mean_absolute_difference_as_percent_of_the_mean_size": 8.3, "mean_absolute_difference_in_changes_between_members_as_percent_of_their_mean_size": 70.8}}}]}